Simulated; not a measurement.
{"formula": "BaCuInP2", "space_group": "C2/m", "property": "refractive index and optical absorption", "method": {"name": "r²SCAN by independent particles, moved to HSE06's gap, without excitons, local fields, phonons or spin–orbit coupling", "program": "dft", "known_error": "In our tests on 54 crystals with direct gaps over 1.2 eV, it missed the refractive index measured below the gap by 3% on average, while Abbe numbers were about a quarter too high, and absorption near the edge was often only half the measured."}, "notes": ["The onsets share the error of HSE06's gap. In our tests on 80 compounds of Cu or Ag, HSE06 missed the measured gap by 0.35 eV on average, and was usually too narrow."], "caution": "Some of these results are doubtful; see the notes after them.", "values": {"refractive_index_at_long_wavelengths": 3.32, "electronic_permittivity": 11.0, "refractive_index_at_589_nm": 4.13, "refractive_index_at_589_nm_by_polarisation": {"along b": 3.72, "along c": 3.98, "perpendicular to the bc plane": 4.66}, "birefringence_at_long_wavelengths": 0.224, "birefringence_at_589_nm": 0.944, "abbe_number": null, "onset_of_direct_absorption_at_1_per_μm_eV": 1.09, "onset_above_band_gap_eV": 0.26, "onset_of_direct_absorption_at_10_per_μm_eV": 1.99, "direct_absorption_at_589_nm_per_μm": 16, "efficiency_of_an_ideal_solar_cell_0.5_μm_thick_by_direct_absorption_percent": 22.1}, "structure": {"cell": {"a": 12.909, "b": 4.181, "c": 9.153, "beta": 98.58}, "sites": [["Ba", "4i", 0.164, 0, 0.1852], ["Cu", "4i", 0.1696, 0, 0.5686], ["In", "4i", 0.4481, 0, 0.315], ["P", "4i", 0.1292, 0, 0.8271], ["P", "4i", 0.3601, 0, 0.5631]], "relaxed_in": "r²SCAN", "starting_structure": "a calculated one from the Alexandria database"}, "ground_state": {"method": "r²SCAN", "program": "dft", "energy_above_hull_meV_per_atom": 63, "magnetic_order": "none"}, "notes_on_the_results": {"notes": ["Every transition is moved up by 0.36 eV, which makes the least direct gap 0.96 eV, as in HSE06. The band gap in HSE06 is 0.83 eV, and without phonons nothing is absorbed between the two.", "The transition across r²SCAN's least direct gap, at Γ, is weak: its Kane energy 2|p|²/m is 0.57 eV, as a mean over polarisations. The first transition at that point whose mean Kane energy is 1 eV or more lies 0.14 eV higher.", "Some polarisation reaches 1 per μm at 0.98 eV, and at 1.53 eV all of them do, a spread of 0.54 eV. The first polarisation lies along b and the last at 26° from c, 90° apart.", "Up to 8 eV, the mean ε₂, smoothed by 0.1 eV, has peaks of 13 at 3.1 eV and 14 at 3.7 eV.", "Light of 589 nm lies above the direct gap, so the index there is the real part of a complex one, which we haven't tested and which can change fast with the wavelength. The mean index rises by 0.1279 from 656 to 486 nm, for an Abbe number of 24.5, which doesn't count, since the crystal absorbs at or near those wavelengths.", "Sunlight (AM1.5G) offers 52.9 mA/cm² above the band gap of 0.83 eV, of which a film 500 nm thick on a mirror, with no reflection at its front, absorbs 44.5 by direct transitions. With only the radiative loss of a perfect absorber with that gap, a film's efficiency would be 22.1%.", "The remaining notes are on the crystal's structure and ground state.", "In r²SCAN, a gap as narrow as this crystal's is often half the real one, or less."]}, "run_times": {"this_property": ["HSE06 single point with band energies (10 atoms, 60 k-points, bands at 6 k-points): 21 s on 16 vCPUs (AMD EPYC).", "r²SCAN single point with independent-particle optics (10 atoms, 144 k-points, 108 bands, k·p interpolation between the k-points): 58 s on 4 vCPUs (AMD EPYC).", "r²SCAN single point with independent-particle optics (10 atoms, 144 k-points, 1 k-point for the optics, 26 empty bands): 24 s on 4 vCPUs (AMD EPYC).", "Together these used 11 vCPU-minutes."]}}